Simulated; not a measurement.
{"formula": "LaFe6Si6", "space_group": "P6/mmm", "property": "optical response and colour of a metal", "method": {"name": "r²SCAN", "program": "dft", "known_error": "In our tests on 21 metals, its reflectance near 633 nm missed the measured one by 4 percentage points in the median, but by 19 to 28 in copper, TiN and AuAl₂, and in an earlier test by 38 in VN."}, "notes": ["The spectrum is that of independent particles, without local fields or spin–orbit coupling. The free electrons' damping isn't calculated, but taken as 0.1 eV. The transitions between bands are smeared by 0.1 eV, and their lifetimes, which would smooth peaks and dips, are left out.", "A reflectance is a flat surface's at normal incidence, and the colour is that of its mirror reflection in daylight. They and ε are means over polarisations. The film is free-standing and has that mean ε, and the sunlight is AM1.5G. The sphere is far smaller than the wavelength, and a value for a range is a mean over photon energy. The dip is the lowest clear local minimum from 390 to 750 nm, and its place is only rough.", "These are the figures of the magnetic order that is given, and can change much with that order. The plasma energy and colour can be far off if the moments are false. r²SCAN misplaces the f levels of La, so the transitions from or to them are unreliable.", "The lowest plasmon is taken as the first energy at which ε₁ rises through zero with an ε₂ under 2, or under 5 if that zero is sharp. The strongest peak of energy loss can lie far higher. Over 8 eV ε₁ often grazes zero, so the plasmon can be many eV wide, and another zero could have counted. Its energy hasn't been tested against measurement.", "The remaining notes are on the crystal's structure and ground state.", "r²SCAN puts the magnetic metals Cr, Fe and Co too low in energy beside many of their compounds, so one that has been made can seem unstable, most of all where that element is among its competing phases.", "r²SCAN can give a metal moments that are too large, or that the real one lacks, and can choose the wrong order."], "structure": {"cell": {"a": 5.041, "c": 8.015}, "sites": [["La", "1a", 0, 0, 0], ["Fe", "6i", 0.5, 0, 0.2552], ["Si", "2c", "1/3", "2/3", 0], ["Si", "2d", "1/3", "2/3", 0.5], ["Si", "2e", 0, 0, 0.355]], "relaxed_in": "r²SCAN", "starting_structure": "a guess, made by putting other elements into a known structure and scaling its cell"}, "values": {"unscreened_plasma_energy_of_free_electrons_eV": 2.04, "least_unscreened_plasma_energy_over_polarisations_eV": 1.69, "polarisation_of_plasmon_and_onset": "across c", "lowest_plasmon_eV": 17.3, "interband_onset_eV": null, "reflectance_percent": {"450 nm": 45, "550 nm": 50, "633 nm": 47, "650 nm": 47}, "permittivity_at_633_nm": {"ε1": 8.2, "ε2": 19}, "dip_in_reflectance": {"wavelength_nm": 650, "reflectance_percent": 47}, "interband_ε2": {"0.5 eV": 56, "0.75 eV": 44, "1 eV": 35, "1.25 eV": 27, "1.5 eV": 24, "2 eV": 20, "3 eV": 14, "5 eV": 14}, "colour_CIELAB": {"L*": 76, "a*": -3, "b*": 4, "C*": 5}, "sunlight_absorbed_by_an_opaque_piece_percent": 47, "daylight_through_a_10_nm_film_percent": 22, "width_of_hyperbolic_range_eV": 0.0, "absorption_of_a_small_sphere_in_water_um2_per_um3": {"400 to 700 nm": 12, "700 to 1350 nm": 5.0}, "mean_interband_ε2_from_800_to_2500_nm": 36}, "ground_state": {"method": "r²SCAN", "program": "dft", "energy_above_hull_meV_per_atom": 126, "magnetic_order": "antiferromagnetic"}, "notes_on_the_results": {"notes": ["The free electrons' plasma energy is 2.04 eV (2.2 across c and 1.7 along c). The plasmon is given for light polarised across c, where the crystal conducts best. That polarisation's ε₁ first rises through zero at 0.31 eV, but with an ε₂ of 82 that is too damped to count as a plasmon. The lowest zero that is sharp, or has little loss, is the plasmon at 17.30 eV.", "For light polarised across c, the ε₂ of the transitions between bands is already over 1 at 0.3 eV, the lowest energy that is looked at, so no onset is given. A clear window, in which it stays under 1 just above the plasmon, is looked for only where the plasmon lies under 5 eV.", "At 633 nm, by axis, ε is 8.3 + 15i across c and 7.9 + 28i along c. Depending on the polarisation, it reflects 43% across c and 56% along c, a contrast of 12 points by the unrounded values.", "The absorption of a small sphere of it in water has no strong, clear peak between 0.5 and 5 eV, but rises to 38 μm² per μm³ by 5 eV. The sphere's plasmon needs ε₁ near −3.5 and a small ε₂.", "From 2.41 eV to 2.58 eV, ε₁ is negative for one polarisation and positive for another, and that is the widest of several such stretches. But to count as hyperbolic it has to be larger in size than ε₂ in both, and no such range is 0.05 eV wide. Within that stretch it comes nearest at 2.48 eV, where ε is 5.3 + 18i across c and −0.89 + 19i along c."]}, "run_times": {"this_property": ["r²SCAN single point with independent-particle optics (13 atoms, 600 k-points, 165 bands, k·p interpolation between the k-points, spin-polarised): 89 s on 16 vCPUs (AMD EPYC)."]}}